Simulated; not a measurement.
{"formula": "Hf2NiAl3", "space_group": "P6_3/mmc", "property": "optical response and colour of a metal", "method": {"name": "r²SCAN", "program": "dft", "known_error": "In our tests on 21 metals, its reflectance near 633 nm missed the measured one by 4 percentage points in the median, but by 19 to 28 in copper, TiN and AuAl₂, and in an earlier test by 38 in VN."}, "notes": ["The spectrum is that of independent particles, without local fields or spin–orbit coupling. The free electrons' damping isn't calculated, but taken as 0.1 eV. The transitions between bands are smeared by 0.1 eV, and their lifetimes, which would smooth peaks and dips, are left out.", "A reflectance is a flat surface's at normal incidence, and the colour is that of its mirror reflection in daylight. They and ε are means over polarisations. The film is free-standing and has that mean ε, and the sunlight is AM1.5G. The sphere is far smaller than the wavelength, and a value for a range is a mean over photon energy.", "These are the figures of the magnetic order that is given, and can change much with that order. The plasma energy and colour can be far off if the moments are false.", "The lowest plasmon is taken as the first energy at which ε₁ rises through zero with an ε₂ under 2, or under 5 if that zero is sharp. The strongest peak of energy loss can lie far higher. Over 8 eV ε₁ often grazes zero, so the plasmon can be many eV wide, and another zero could have counted. Its energy hasn't been tested against measurement."], "caution": "The crystal's structure or ground state is in some doubt; see the notes after the results.", "values": {"unscreened_plasma_energy_of_free_electrons_eV": 3.27, "least_unscreened_plasma_energy_over_polarisations_eV": 2.59, "polarisation_of_plasmon_and_onset": "along c", "lowest_plasmon_eV": 17.89, "interband_onset_eV": null, "reflectance_percent": {"450 nm": 50, "550 nm": 52, "633 nm": 51, "650 nm": 51}, "permittivity_at_633_nm": {"ε1": 5.3, "ε2": 21}, "interband_ε2": {"0.5 eV": 55, "0.75 eV": 47, "1 eV": 29, "1.25 eV": 24, "1.5 eV": 18, "2 eV": 21, "3 eV": 15, "5 eV": 9.1}, "colour_CIELAB": {"L*": 77, "a*": -2, "b*": 2, "C*": 3}, "sunlight_absorbed_by_an_opaque_piece_percent": 45, "daylight_through_a_10_nm_film_percent": 22, "width_of_hyperbolic_range_eV": 0.0, "absorption_of_a_small_sphere_in_water_um2_per_um3": {"400 to 700 nm": 14, "700 to 1350 nm": 5.7}, "mean_interband_ε2_from_800_to_2500_nm": 33}, "structure": {"cell": {"a": 5.227, "c": 8.161}, "sites": [["Hf", "4f", "1/3", "2/3", 0.0637], ["Ni", "2a", 0, 0, 0], ["Al", "6h", 0.8333, 0.6666, 0.25]], "relaxed_in": "r²SCAN", "starting_structure": "a calculated one from the Alexandria database"}, "ground_state": {"method": "r²SCAN", "program": "dft", "energy_above_hull_meV_per_atom": 18, "magnetic_order": "ferromagnetic", "kind_of_order_is_decided_in_this_method": false}, "notes_on_the_results": {"notes": ["The free electrons' plasma energy is 3.27 eV (2.6 across c and 4.3 along c). The plasmon is given for light polarised along c, where the crystal conducts best. That polarisation's ε₁ first rises through zero at 1.51 eV, but with an ε₂ of 19 that is too damped to count as a plasmon. The lowest zero that is sharp, or has little loss, is the plasmon at 17.89 eV.", "For light polarised along c, the ε₂ of the transitions between bands is already over 1 at 0.3 eV, the lowest energy that is looked at, so no onset is given. A clear window, in which it stays under 1 just above the plasmon, is looked for only where the plasmon lies under 5 eV.", "At 633 nm, depending on the polarisation, it reflects 49% across c and 55% along c, a contrast of 6 points.", "The absorption of a small sphere of it in water has no strong, clear peak between 0.5 and 5 eV, but rises to 55 μm² per μm³ by 5 eV. The sphere's plasmon needs ε₁ near −3.5 and a small ε₂.", "From 2.13 eV to 2.96 eV, ε₁ is negative for one polarisation and positive for another, and that is the widest of several such stretches. But to count as hyperbolic it has to be larger in size than ε₂ in both, and no such range is 0.05 eV wide. Within that stretch it comes nearest at 2.53 eV, where ε is 2.4 + 18i across c and −2.2 + 17i along c.", "The remaining notes are on the crystal's structure and ground state.", "Another structure of this formula, one from the Materials Project in space group R-3m, lies 7 meV per atom below the crystal.", "The magnetic order is undecided, since the lowest states are too close to rank with confidence. DFT often gives a metal weak moments that the real one lacks, so this one's may not be real."]}, "run_times": {"this_property": ["r²SCAN single point with independent-particle optics (12 atoms, 600 k-points, 171 bands, k·p interpolation between the k-points, spin-polarised): 55 s on 16 vCPUs (AMD EPYC)."]}}